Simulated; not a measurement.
{"material": "amorphous Zr₅₂W₄₈", "family": "amorphous metals", "design": {"base": "Zr", "second": "W", "second_percent": 48, "third": null, "third_percent": 0, "fourth": null, "fourth_percent": 0}, "nominal_atomic_percent": {"W": 48.0, "Zr": 52.0}, "method": "One cell of this glass, which learned potentials quenched from the melt and DFT then relaxed. One cell's values scatter about the glass's. So fast a quench leaves more disorder than a real glass has, and the composition may really crystallise or unmix. VASP then calculated the cells in r²SCAN at one k-point, without spin. A cell counts as relaxed if no force is over 0.15 eV/Å. For the moduli, our DFT code relaxed the atoms of this cell further, to a tolerance of 0.01 eV/Å, in r²SCAN at one k-point, at VASP's volume and with spin treated as in VASP. No atom moved by more than 0.03 Å. Our DFT code then relaxed the atoms again under each of six strains, at ±1%. A cell gives no moduli if an atom then moves by over 0.15 Å. One k-point is coarse for a metal, so a finer mesh could move the moduli either way. The moduli are Voigt's averages, an upper bound. Neighbours are counted within the mean of their solid-angle shells, and their means are over the atoms. The mean bond length averages each kind of bond's median. The formation energy is from the elements' crystals and molecules, whose runs had their own cutoff and k-meshes, with no correction.", "check_against_measurements": {"summary": "Against measurements on amorphous metals, this method's mean error, and its root-mean-square error in a change, were: density 3% high and 9% (31 cases); Young's modulus 9% low and 17% (58 cases, and 2 with no value). Over amorphous materials of all sorts, they were 1% high and 2% for 50 bond lengths, and 1% high and 13% for 53 coordination numbers. No formation energy or thermal conductivity was compared. Magnetisations were compared almost only for alloys rich in Fe, Co and Ni. The spins start parallel, so a dilute alloy can keep a moment here and really be no ferromagnet, as Co₄₅Y₅₅ did, with 0.12 T. Moduli for which DFT relaxed the atoms under strain, as here, weren't compared with measurements. In those that were, a learned potential proposed how the atoms shift, which relaxes them less fully, and so gives stiffer values. So this record's method is probably further below measured moduli, on average, than that comparison shows.", "properties": {"density": {"bar": "missed, with an error in a change of 9%, against a bar of 5.5% and 80% for predicting no change", "least_change_taken_as_resolved": "10%"}, "Young's modulus": {"bar": "unchecked", "least_change_taken_as_resolved": "22%"}}}, "atoms_in_the_cell": {"W": 48, "Zr": 52}, "density_g_per_cm3": 11.34, "youngs_modulus_gpa": 95.787, "mean_coordination": 12.52, "mean_bond_length_angstrom": 3.06, "formation_energy_ev_per_atom": 0.198, "bulk_modulus_gpa": 147.033, "shear_modulus_gpa": 34.421, "failures": [], "structure_from_the_learned_potential": {"cubic_cell_side_angstrom": 12.584, "positions_angstrom": {"W": [[2.299, 1.583, 7.999], [4.206, 3.264, 3.84], [1.823, 7.763, 11.234], [4.429, 3.074, 7.171], [7.506, 7.284, 0.254], [2.046, 3.178, 5.72], [10.882, 0.752, 6.549], [6.625, 4.713, 6.75], [0.988, 2.817, 10.422], [7.111, 5.143, 11.283], [7.9, 5.725, 8.647], [9.593, 4.212, 10.108], [1.735, 6.272, 1.044], [0.635, 10.758, 1.797], [6.17, 11.21, 2.041], [2.816, 2.094, 12.321], [0.129, 8.367, 0.772], [1.865, 9.049, 6.301], [8.918, 11.597, 2.958], [5.888, 9.661, 12.46], [8.276, 0.524, 7.195], [7.51, 10.539, 7.324], [6.461, 10.523, 9.821], [11.123, 2.654, 11.554], [11.709, 6.164, 2.095], [3.337, 4.138, 1.359], [9.191, 6.726, 10.781], [9.565, 10.986, 5.53], [4.654, 0.516, 3.288], [5.139, 3.584, 11.793], [10.786, 10.64, 0.963], [12.399, 11.022, 6.331], [9.209, 1.157, 4.57], [2.591, 0.235, 10.413], [2.468, 4.81, 11.288], [7.738, 9.398, 4.388], [4.593, 10.404, 3.792], [2.276, 11.448, 7.642], [7.861, 12.542, 9.762], [8.234, 9.458, 1.614], [0.909, 6.085, 9.491], [3.838, 8.147, 4.721], [4.945, 1.872, 1.259], [2.386, 4.38, 8.292], [10.162, 7.773, 0.562], [3.834, 2.588, 9.814], [0.839, 0.81, 5.943], [3.773, 6.231, 2.829]], "Zr": [[6.298, 7.852, 10.136], [4.92, 5.267, 9.278], [10.269, 1.456, 1.624], [5.88, 8.064, 2.487], [0.91, 6.214, 6.569], [6.376, 4.69, 1.566], [1.119, 7.876, 3.611], [3.083, 9.003, 1.337], [4.53, 6.627, 12.387], [1.477, 4.785, 3.564], [0.323, 3.557, 0.948], [11.815, 2.783, 4.453], [3.293, 11.921, 0.778], [3.742, 10.121, 10.382], [8.717, 9.615, 11.293], [1.967, 11.02, 4.231], [8.782, 6.844, 2.911], [11.269, 8.535, 6.283], [9.522, 4.756, 0.634], [6.097, 7.623, 6.923], [1.972, 1.58, 2.904], [10.547, 12.229, 11.313], [3.703, 5.641, 5.958], [7.341, 1.574, 2.555], [7.93, 12.063, 0.183], [11.221, 5.773, 4.861], [11.983, 5.698, 11.657], [0.075, 0.224, 9.021], [12.335, 3.27, 7.748], [6.146, 5.589, 4.344], [4.618, 10.148, 6.816], [6.716, 11.946, 5.007], [0.672, 9.273, 8.679], [6.516, 2.267, 5.507], [5.185, 0.209, 8.235], [8.86, 3.997, 3.794], [11.728, 12.293, 3.721], [3.179, 7.561, 8.462], [9.319, 3.476, 6.793], [10.236, 11.104, 8.436], [6.873, 2.807, 9.058], [8.887, 8.464, 8.422], [8.052, 2.383, 11.953], [10.842, 9.169, 3.248], [0.382, 0.636, 0.116], [9.947, 1.659, 9.217], [0.94, 10.563, 11.543], [11.394, 8.561, 10.608], [8.688, 6.711, 5.919], [10.85, 6.149, 8.325], [5.366, 0.462, 11.297], [3.678, 0.556, 5.649]]}}, "structure_relaxed_by_dft": {"cubic_cell_side_angstrom": 12.572, "positions_angstrom": {"W": [[2.255, 1.696, 7.934], [4.254, 3.247, 3.703], [1.761, 7.727, 11.229], [4.447, 3.088, 7.19], [7.498, 7.22, 0.248], [2.055, 3.204, 5.704], [10.884, 0.784, 6.539], [6.595, 4.766, 6.696], [1.004, 2.726, 10.413], [7.103, 5.141, 11.235], [7.866, 5.772, 8.581], [9.556, 4.196, 10.015], [1.699, 6.293, 0.985], [0.724, 10.727, 1.874], [6.18, 10.966, 2.323], [2.827, 2.067, 12.245], [0.087, 8.383, 0.782], [1.823, 8.827, 6.542], [8.968, 11.543, 2.974], [5.89, 9.586, 0.012], [8.257, 0.53, 7.179], [7.32, 10.535, 7.219], [6.324, 10.578, 9.78], [11.134, 2.695, 11.487], [11.708, 6.135, 2.033], [3.308, 4.124, 1.28], [9.201, 6.764, 10.726], [9.607, 11.032, 5.572], [4.458, 0.111, 3.173], [5.091, 3.607, 11.758], [10.759, 10.628, 0.964], [12.353, 11.005, 6.337], [9.225, 1.199, 4.511], [2.6, 0.137, 10.29], [2.436, 4.827, 11.169], [7.813, 9.324, 4.427], [5.206, 10.039, 4.637], [2.27, 11.641, 7.391], [7.81, 12.503, 9.772], [8.262, 9.374, 1.626], [0.782, 6.8, 8.993], [3.642, 8.087, 4.753], [4.899, 1.867, 1.333], [2.175, 4.489, 8.425], [10.182, 7.74, 0.494], [3.815, 2.608, 9.758], [0.834, 0.827, 5.862], [3.703, 6.22, 2.798]], "Zr": [[6.324, 7.877, 10.13], [4.924, 5.242, 9.242], [10.248, 1.34, 1.561], [5.842, 8.0, 2.539], [0.839, 6.013, 6.313], [6.357, 4.631, 1.573], [1.066, 7.942, 3.601], [3.1, 8.999, 1.409], [4.528, 6.649, 12.368], [1.474, 4.7, 3.458], [0.31, 3.585, 0.877], [11.789, 2.759, 4.402], [3.432, 11.884, 0.697], [3.753, 9.943, 10.686], [8.66, 9.621, 11.282], [2.221, 10.892, 4.292], [8.769, 6.728, 2.831], [11.481, 8.489, 6.645], [9.553, 4.735, 0.533], [6.055, 7.707, 6.762], [1.962, 1.515, 2.871], [10.457, 12.256, 11.311], [3.695, 5.52, 5.949], [7.307, 1.474, 2.511], [7.808, 11.993, 0.221], [11.151, 5.79, 4.808], [12.051, 5.718, 11.418], [0.036, 0.29, 9.023], [12.245, 3.269, 7.816], [6.148, 5.656, 4.301], [4.393, 10.018, 7.375], [6.827, 12.108, 4.953], [1.003, 9.787, 8.912], [6.579, 2.383, 5.42], [5.175, 0.315, 8.133], [8.858, 3.978, 3.74], [11.769, 12.219, 3.706], [3.264, 7.398, 8.537], [9.277, 3.49, 6.773], [10.195, 11.131, 8.441], [6.888, 2.838, 9.046], [8.76, 8.533, 8.392], [8.01, 2.363, 11.969], [10.753, 9.047, 3.387], [0.369, 0.615, 0.097], [9.873, 1.647, 9.208], [0.991, 10.583, 11.718], [11.378, 8.67, 10.48], [8.791, 6.79, 5.865], [10.801, 6.113, 8.309], [5.383, 0.589, 11.211], [3.748, 0.675, 5.562]]}}, "run_times": ["tight r²SCAN relaxation in our DFT code, 6 runs (100 atoms): 49 to 101 s each on 16 vCPUs (AMD EPYC, Intel Xeon).", "r²SCAN relaxations in our DFT code at a strain of each sign, 17 runs (100 atoms): 61 to 626 s each on 16 vCPUs (AMD EPYC, Intel Xeon)."]}